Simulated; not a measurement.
{"formula": "Mn4(C2O4)(PO4)2·2H2O", "space_group": "P2_1/c", "property": "band gap and magnetic moments under pressure", "method": {"name": "r²SCAN+U+rVV10 (U = 1.7 eV on Mn), from cells of slightly less and more volume with the shape and atoms relaxed, at 0 K", "program": "dft", "known_error": "In our tests of r²SCAN on nine mostly stiff crystals without moments, the gap's dE/d ln V was on average 1.0 eV from the measured one and its dE/dP 7 meV per GPa, though a soft crystal's error per GPa can be many times that, and those tests say nothing of a magnet's slopes."}, "notes": ["The remaining notes are on the crystal's structure and ground state.", "In our tests on oxides of divalent Mn or Ni, the gap in r²SCAN with a U was mostly too narrow, by up to 1.8 eV.", "r²SCAN+U+rVV10 can choose the wrong magnetic order, or give one to a crystal that really has none."], "values": {"gap_slope_with_pressure_meV_per_GPa": -78.1, "gap_slope_with_log_volume_eV": 5.21, "least_direct_gap_slope_with_log_volume_eV": 5.25, "log_moment_slope_with_log_volume": 0.06, "hydrostatic_bulk_modulus_GPa": 66.8}, "structure": {"cell": {"a": 10.164, "b": 6.499, "c": 10.058, "beta": 116.35}, "sites": [["Mn", "4e", 0.1154, 0.1473, 0.4726], ["Mn", "4e", 0.2357, 0.522, 0.7319], ["H", "4e", 0.2589, 0.0288, 0.7706], ["H", "4e", 0.3754, 0.1187, 0.7233], ["C", "4e", 0.4585, 0.0459, 0.5417], ["P", "4e", 0.1038, 0.6515, 0.3946], ["O", "4e", 0.0436, 0.0967, 0.2383], ["O", "4e", 0.0794, 0.673, 0.9857], ["O", "4e", 0.1595, 0.0341, 0.0026], ["O", "4e", 0.216, 0.7034, 0.3371], ["O", "4e", 0.2774, 0.1435, 0.7164], ["O", "4e", 0.3276, 0.0946, 0.4626], ["O", "4e", 0.473, 0.5645, 0.8199]], "relaxed_in": "r²SCAN+U+rVV10 (U = 1.7 eV on Mn)", "starting_structure": "a measured one from the Crystallography Open Database"}, "ground_state": {"method": "r²SCAN+U+rVV10", "program": "dft", "energy_above_hull_meV_per_atom": 39, "band_gap_eV": 2.48, "magnetic_order": "antiferromagnetic"}, "notes_on_the_results": {"notes": ["With 2% less and more volume (steps of 0.02 in ln V), and the shape and atoms relaxed, in the same magnetic order, the pressure changes by +1.39 and −1.28 GPa, which is a bulk modulus of 66.8 GPa. Each 1% of volume changes a by 0.45%, b by 0.32% and c by 0.27%, and the angles too.", "The r²SCAN+U+rVV10 gap changes by −101 meV when squeezed and by +108 meV when stretched, so dE/d ln V is 5.21 eV and dE/dP is −78.1 meV per GPa.", "The least direct gap changes by −101 meV when squeezed and by +109 meV when stretched, so its dE/d ln V is 5.25 eV and its dE/dP is −78.6 meV per GPa.", "The integral of the spin density's size, which is 0.75 μB per atom, changes by −0.12% when squeezed and by +0.11% when stretched, so d ln m/d ln V is 0.06."]}, "run_times": {"this_property": ["r²SCAN+U+rVV10 relaxation in a fixed cell, 9 runs (52 atoms, 72 k-points, spin-polarised): from 1.9 min (2 steps) to 5.9 min (6 steps) on 16 vCPUs (AMD EPYC), summing to 33 min.", "r²SCAN+U+rVV10 single point with band energies, 3 runs (52 atoms, 72 k-points, bands at 43 k-points, spin-polarised): 1.8 to 2.6 min each on 16 vCPUs (AMD EPYC), summing to 6.7 min.", "Together these used 10 vCPU-hours."]}}